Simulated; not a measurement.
{"formula": "BaSrIn4", "space_group": "Imm2", "property": "relaxed structure and formation energy", "method": {"name": "r²SCAN", "program": "dft", "known_error": "On alloys and other crystals with few anions or none in our tests, it missed measured formation enthalpies by 0.05 eV per atom and volumes by 1.5% on average. Its competing phases and elements may have used any of our builds. Put on one zero, their energies agreed within 0.13 meV per atom in nine of ten, but about one magnetic run in fifty ended in another state."}, "notes": ["A learned potential took the relaxation's first steps, and DFT finished it. No distortion of lower symmetry was looked for, except any that an order of spins or orbitals brings, so the crystal may be unstable against one.", "The hull is built from a list of measured and predicted phases of these elements, in the same method. Most of those were relaxed by a learned potential and then loosely by DFT, which in a few left the potential's cell as it was.", "The states at the Fermi level are averaged over about 0.1 eV.", "A label such as In1 counts that element's sites, in the structure's order.", "The formation energy is relative to bcc Ba, fcc Sr (ferromagnetic in r²SCAN, unlike the real metal; the moments lower that metal by about 8 meV per Sr atom) and tetragonal In."], "values": {"formation_energy_eV_per_atom": -0.621, "energy_above_hull_meV_per_atom": 17, "cohesive_energy_eV_per_atom": 2.86, "band_gap_eV": 0.0, "states_at_fermi_level_per_eV_per_atom": 0.2, "unenhanced_sommerfeld_coefficient_mJ_per_K2_per_mol_of_atoms": 0.47, "density_g_per_cm3": 6.04, "volume_Å3_per_atom": 31.34, "magnetic_order": "none", "dimensions_of_bonding": 3, "is_polar": true, "nearest_neighbours_Å": {"In–In": 2.97, "Sr–In": 3.48, "Ba–In": 3.53}, "neighbours": {"Ba": "12 In at 3.53 to 3.84 Å and 4 Sr (2 at 4.28 and 2 at 4.38 Å)", "Sr": "12 In at 3.48 to 3.88 Å and 4 Ba (2 at 4.28 and 2 at 4.38 Å)", "In1": "4 In (1 at 2.97, 2 at 3.02 and 1 at 3.12 Å), 3 Sr (2 at 3.48 and 1 at 3.71 Å) and 3 Ba (1 at 3.68 and 2 at 3.84 Å)", "In2": "4 In (1 at 2.97, 2 at 3.02 and 1 at 3.09 Å), 3 Ba (2 at 3.53 and 1 at 3.63 Å) and 3 Sr (1 at 3.57 and 2 at 3.88 Å)"}, "lowest_mixture_of_other_formulas": [{"formula": "BaIn2", "space_group": "Imma", "share_of_atoms": 0.5, "formation_energy_eV_per_atom": -0.655, "structure_is_from": "the Materials Project"}, {"formula": "SrIn2", "space_group": "P6_3/mmc", "share_of_atoms": 0.5, "formation_energy_eV_per_atom": -0.621, "structure_is_from": "the Materials Project"}], "energy_above_that_mixture_meV_per_atom": 17}, "structure": {"cell": {"a": 5.215, "b": 8.427, "c": 8.559}, "sites": [["Ba", "2a", 0, 0, 0], ["Sr", "2b", 0, 0.5, 0.0881], ["In", "4d", 0, 0.1849, 0.3901], ["In", "4d", 0, 0.3166, 0.7125]], "relaxed_in": "r²SCAN", "before_relaxation": {"source": "a calculated one from the Alexandria database", "space_group": "Imm2", "cell": {"a": 5.242, "b": 8.445, "c": 8.678}, "sites": [["Ba", "2a", 0, 0, 0], ["Sr", "2b", 0, 0.5, 0.0899], ["In", "4d", 0, 0.1865, 0.3899], ["In", "4d", 0, 0.3145, 0.7129]]}}, "notes_on_the_results": {"notes": ["Another structure of this formula, one from OQMD in space group P-6m2, lies 7 meV per atom below the crystal. That structure has a formation energy of −0.629 eV per atom and 31.5 Å³ per atom, and is listed with 6 atoms in its primitive cell. On its own mesh of k-points, that structure's gap is zero in r²SCAN.", "No moments survive from a start with parallel spins.", "Its electrons could fill whole bands, but these overlap the next by at least 0.79 eV."]}, "run_times": {"relaxation_and_ground_state": ["The learned potential PET-MAD, first guess at the structure, which DFT may not use (6 atoms): 12 s on 4 vCPUs (AMD EPYC).", "r²SCAN single point, 4 runs (6 atoms): from 10 s (45 k-points, spin-polarised) to 34 s (500 k-points) on 4 vCPUs (Intel Xeon), summing to 79 s.", "r²SCAN relaxation, 2 runs (6 atoms): 14 s (256 k-points, 5 steps) and 17 s (500 k-points, 4 steps) on 16 vCPUs (Intel Xeon).", "r²SCAN single point with band energies (6 atoms, 256 k-points, bands at 228 k-points): 14 s on 16 vCPUs (Intel Xeon).", "Together these used 18 vCPU-minutes."]}}